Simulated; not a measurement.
{"title": "On bare amorphous HfO₂, one Hf atom takes 2 Me₂amd", "sort": "removal by an acid", "process": "A model of a step in thermal atomic layer etching. Materials and reagents are varied systematically, so this pair needn't be a known or workable etch.", "surface": "bare amorphous HfO₂. The reacting atom is one of the top Hf atoms, chosen for its low coordination. It starts with 5 O as neighbours.", "notation": "Each energy is that of its equation's right side less the left, so it's negative where energy is released. What isn't in square brackets is a gas. Me₂amd is N,N'-dimethylacetamidinate.", "series": [{"series": "On oxides, a metal atom takes 2 Me₂amd", "what_changes": "the surface", "here": "bare amorphous HfO₂"}, {"series": "On bare amorphous HfO₂, one Hf atom takes 2 of an anionic ligand", "what_changes": "the ligand", "here": "Me₂amd"}, {"series": "On bare amorphous HfO₂, one Hf atom takes one Me₂amd after another", "what_changes": "their number", "here": 2}], "method": {"slab": "The slab was cut from a glass that the learned potential PET-MAD-S 1.6 quenched from the melt, and that r²SCAN+rVV10 relaxed to zero stress. Its lower part is held, and carries three split water molecules. That potential placed the water, and annealed the slab, and r²SCAN+rVV10 then chose among several forms. For this record DFT relaxed all but the 49 held atoms of the slab's 93 (Hf₂₈H₆O₅₉), in a periodic cell of 11.05 by 10.82 Å at 92° (1.19 nm²) that is 30 Å high.", "dft": "Plane-wave PAW DFT in our DFT code, with a cutoff of 570 eV (around which the plane waves fade out), the Γ point alone, Gaussian smearing of 0.02 eV and a dipole correction. Each gas is one molecule in a box, at the same cutoff. Structures were converged on r²SCAN+rVV10's own forces, to 0.03 eV/Å unless a doubt says otherwise, by our optimiser, in which a learned potential only chooses the next point. Each energy is then a single point with a search for lower electronic states, magnetic ones included. The values in HSE06-D3(BJ), rev-vdW-DF2, RPBE and ωB97M-V are such single points on r²SCAN+rVV10's structures, and not those methods' own minima or saddles. RPBE has no dispersion term, so can put a state that dispersion binds, as it does a large adsorbed molecule, far too high.", "search": "Each changed surface was searched with the potential PET-MAD-S 1.6, learned from r²SCAN without spin, with D3(BJ) added, in 432 to 480 relaxations from random starts, short hot dynamics, ligands placed anew, hops of anions and hops of protons. Only forms in which every ligand is whole and bonded to the reacting atom, and no other metal atom has moved by over 1.6 Å, were counted. Those counts include a deeper search, from new starts and with more moves of anions, for the surface with 1 Me₂amd on its Hf atom and 1 H on its O atoms and the surface with 2 Me₂amd on its Hf atom and 2 H on its O atoms. Molecules' shapes and spins were searched with the learned potential OrbMol-v2. DFT relaxed the lowest one or few of each, and its own lowest is given. A lower form may exist."}, "known_errors": ["This sort missed our check against whether acetylacetone etches oxide powders continuously, a little or not at all, which tests only an order. Over 9 cases, the energy of an atom's whole removal from one flat face in r²SCAN+rVV10 put 7 of 20 like pairs (35%) in the measured order, where the mark was 75% and chance gives 50%. So these energies alone don't tell which oxides an acid etches. No other acid was tested. Split afterwards, 4 of 6 pairs of one valence were right, but only 3 of the other 14. The likely reason is that these energies lack the entropy of the gas that is used up, and so favour a metal that takes more ligands.", "A search with twice the effort and another seed led DFT to a form of one of the changed surfaces over 0.1 eV lower in 11 of 46 repeated cases (by up to 1.33 eV). Those repeats were made without any deeper search. On halides, slabs with 1.5 to 2.1 times the atoms changed 12 cases' energies by 0.076 eV on average (2.1% of their mean size), and by at most 0.22. VASP, on the same structures and where it found the same total moments, changed 26 cases' energies by 0.035 eV on average (1.3% of their mean size), and by at most 0.18. A finer k-mesh changed 24 cases' energies by 0.007 eV on average (0.2% of their mean size), and by at most 0.08.", "With two or more ligands on the atom, one search alone can miss a far lower form. ", "Molecules and crystals passed our check of the changes between like cases, against measured or tabulated enthalpies, which include the vibrations that these energies lack. r²SCAN+rVV10's mean errors, with their shares of the enthalpies' mean size, were 0.17 eV (5%) for 19 sublimations of halides, 0.10 eV (9%) for 13 gaseous dimers and adducts, 0.31 eV (33%) for 9 gas reactions that each exchange two to four F for Cl (half of it from InF₃ alone) and 0.33 eV (35%) for 4 reactions that form gaseous acetylacetonates. In the first two groups its values mostly lie above the enthalpies. On r²SCAN+rVV10's structures the four shares were 4, 8, 50 and 52% in HSE06-D3(BJ); 11, 10, 39 and 46% in rev-vdW-DF2; 43, 42, 41 and 53% in RPBE; 4, 5, 35 and 24% in ωB97M-V.", "Energies are electronic ones, extrapolated to no smearing, with no zero-point, thermal or entropy terms and no spin–orbit coupling. They hold for this slab and coverage, and the slab's size wasn't varied for this case.", "These are differences between minima. No barrier was calculated, nor any decomposition of the ligands, and each gas is the one written molecule, though some would condense or form larger ones."], "doubts": ["This is one patch of 1.2 nm² of one glass, whose sites differ from each other and from other patches'."], "values": [{"quantity": "energy to take up the last ligand from its acid", "definition": "[the surface with 1 Me₂amd on its Hf atom and 1 H on its O atoms] + H(Me₂amd) → [the surface with 2 Me₂amd on its Hf atom and 2 H on its O atoms]", "eV": {"r²SCAN+rVV10": -0.48, "HSE06-D3(BJ)": -0.51, "rev-vdW-DF2": -0.23, "RPBE": 1.34, "ωB97M-V": -0.52}, "agreement": "The 4 methods with dispersion agree on the sign, and span 0.29 eV, or 60% of r²SCAN+rVV10's value. RPBE, without dispersion, has the opposite sign to r²SCAN+rVV10."}], "notes": ["In the search for the surface with 2 Me₂amd on its Hf atom and 2 H on its O atoms, the learned potential met a form 0.94 eV below its own lowest, in which a ligand was no longer bonded to the reacting atom, and which DFT didn't calculate. That form was passed over, so the state may be metastable.", "With 2 Me₂amd, 1 of the surface's own O has changed site. That state's energy includes this, on which the methods can differ much."], "states": {"about": "All of these are r²SCAN+rVV10's, unless a key names another method. An atom's number is its place in the cell, and a bonded neighbour is any atom within about 1.3 times the sum of the covalent radii. A slab's gap and edges are those of the whole thin slab at its k-points, surface states and underside included, so they aren't the material's own. The dipole is the whole cell's, and is positive where its positive end is on top. Numbers differ from state to state. Positions are those of the reacting atom, its ligands and their bonded neighbours, or of the atoms around a vacancy, with the vacuum along +z.", "each": [{"state": "the starting surface", "formula": "Hf₂₈H₆O₅₉", "bonded_neighbours_Å": {"Hf84": "O68 2.01, O83 2.01, O54 2.02, O81 2.06, O78 2.22"}, "bonds_that_tie_it_to_the_surface_Å": {"Hf84": [2.01, 2.01, 2.02, 2.06, 2.22]}, "bader_charges_e": {"Hf84": 2.67}, "gap_eV": {"r²SCAN+rVV10": 4.29, "HSE06-D3(BJ)": 5.35}, "band_edges_from_the_vacuum_eV": {"r²SCAN+rVV10": {"highest_filled": -7.09, "lowest_empty": -2.8}, "HSE06-D3(BJ)": {"highest_filled": -7.79, "lowest_empty": -2.43}}, "dipole_e_Å": -0.37, "positions_Å": "O54 0.50 6.81 13.90; O68 3.05 8.14 14.26; O78 0.85 4.96 15.83; O81 3.36 5.31 15.56; O83 0.99 8.44 15.93; Hf84 1.97 6.80 15.29"}, {"state": "the surface with 1 Me₂amd on its Hf atom and 1 H on its O atoms", "formula": "Hf₂₈C₄H₁₆N₂O₅₉", "other_starts_relaxed_by_dft_lie_higher_by_eV": [0.15, 0.43], "bonded_neighbours_Å": {"Hf84": "O81 2.07, O68 2.12, O83 2.19, O78 2.27, O54 2.29, N94 2.20, N98 2.22, C96 2.67", "H109": "O82 0.96"}, "bonds_that_tie_it_to_the_surface_Å": {"Hf84": [2.07, 2.12, 2.19, 2.27, 2.29]}, "ligands'_bonds_to_metal_atoms_Å": ["Me₂amd: N94–Hf84 2.20, C96–Hf84 2.67, N98–Hf84 2.22"], "rise_from_its_starting_place_Å": 0.31, "bader_charges_e": {"Hf84": 2.7, "N94": -1.34, "N98": -1.35, "sum over the ligands": -0.59}, "gap_eV": {"r²SCAN+rVV10": 3.16, "HSE06-D3(BJ)": 4.07}, "dipole_e_Å": 0.31}, {"state": "the surface with 2 Me₂amd on its Hf atom and 2 H on its O atoms", "formula": "Hf₂₈C₈H₂₆N₄O₅₉", "other_starts_relaxed_by_dft_lie_higher_by_eV": [0.01, 0.02, 0.06, 0.19], "bonded_neighbours_Å": {"Hf84": "O78 1.99, O83 2.00, O68 2.03, O54 2.17, N98 2.31, N114 2.33", "H109": "O51 0.96", "H125": "O82 0.96"}, "bonds_that_tie_it_to_the_surface_Å": {"Hf84": [1.99, 2.0, 2.03, 2.17]}, "ligands'_bonds_to_metal_atoms_Å": ["Me₂amd: N94–Hf55 2.23, N98–Hf55 2.67, N98–Hf84 2.31", "Me₂amd: N110–Hf62 2.29, N114–Hf84 2.33"], "rise_from_its_starting_place_Å": 0.3, "bader_charges_e": {"Hf84": 2.63, "N94": -1.35, "N98": -1.31, "N110": -1.31, "N114": -1.27, "sum over the ligands": -1.31}, "gap_eV": {"r²SCAN+rVV10": 3.56, "HSE06-D3(BJ)": 4.49}, "band_edges_from_the_vacuum_eV": {"r²SCAN+rVV10": {"highest_filled": -4.8, "lowest_empty": -1.24}, "HSE06-D3(BJ)": {"highest_filled": -5.31, "lowest_empty": -0.82}}, "dipole_e_Å": 0.93, "positions_Å": "O51 2.49 3.48 17.05; O54 0.34 7.04 14.03; Hf55 4.58 4.34 16.65; Hf62 -0.59 5.20 14.73; O68 2.95 8.15 14.26; O78 1.46 5.17 15.24; O82 3.11 10.68 16.74; O83 0.92 8.83 15.91; Hf84 1.84 7.09 15.59; N94 3.87 5.46 18.44; C95 3.86 5.09 19.84; C96 3.98 6.70 18.04; C97 4.31 7.83 18.98; N98 3.87 6.91 16.70; C99 4.85 7.92 16.23; H100 4.80 5.35 20.34; H101 3.04 5.56 20.38; H102 3.73 4.01 19.90; H103 3.78 7.71 19.92; H104 4.07 8.79 18.54; H105 5.38 7.81 19.20; H106 5.78 7.86 16.81; H107 5.05 7.74 15.18; H108 4.49 8.94 16.33; H109 1.93 4.10 17.53; N110 -0.53 4.54 16.91; C111 -1.36 3.41 17.32; C112 -0.07 5.37 17.84; C113 -0.48 5.13 19.27; N114 0.72 6.42 17.53; C115 0.92 7.41 18.59; H116 -0.83 2.70 17.96; H117 -2.28 3.73 17.84; H118 -1.68 2.88 16.42; H119 -0.43 4.07 19.51; H120 0.12 5.67 19.99; H121 -1.52 5.42 19.41; H122 1.52 7.03 19.42; H123 -0.02 7.78 18.99; H124 1.44 8.27 18.17; H125 2.45 10.82 17.42"}, {"state": "H(Me₂amd)", "formula": "C₄H₁₀N₂", "other_starts_relaxed_by_dft_lie_higher_by_eV": [0.05], "bonded_neighbours_Å": {"H1": "N2 1.00"}, "bader_charges_e": {"H1": 0.39, "N6": -1.24}}]}, "run_times": ["r²SCAN+rVV10 relaxation in our DFT code, with the learned potential PET-MAD choosing the steps, 9 runs (93 to 125 atoms): 36 to 501 s each on 16 vCPUs (AMD EPYC, Intel Xeon).", "r²SCAN+rVV10 single point in our DFT code, with a search for lower electronic states, 9 runs (93 to 125 atoms): 109 to 328 s each on 16 vCPUs (AMD EPYC, Intel Xeon).", "search for low forms with the learned potential PET-MAD and D3(BJ), 6 runs (96 to 125 atoms): 1,393 to 3,094 s each on 16 vCPUs (AMD EPYC, Intel Xeon).", "search for low forms with the learned potential PET-MAD and D3(BJ) (93 atoms): 1,671 s on 32 vCPUs (AMD EPYC).", "rev-vdW-DF2 single point in our DFT code, with a search for lower electronic states, 3 runs (93 to 125 atoms): 45 to 112 s each on 16 vCPUs (AMD EPYC, Intel Xeon).", "RPBE single point in our DFT code, with a search for lower electronic states, 3 runs (93 to 125 atoms): 38 to 71 s each on 16 vCPUs (AMD EPYC, Intel Xeon).", "HSE06-D3(BJ) single point in our DFT code, with a search for lower electronic states (93 atoms): 17 s on one H200.", "ωB97M-V single point in our DFT code, with a search for lower electronic states (93 atoms): 49 s on one H200.", "HSE06-D3(BJ) single point in our DFT code, with a search for lower electronic states, 2 runs (109 to 125 atoms): 719 to 898 s each on 16 vCPUs (Intel Xeon).", "ωB97M-V single point in our DFT code, with a search for lower electronic states, 2 runs (109 to 125 atoms): 2,992 to 5,252 s each on 16 vCPUs (AMD EPYC 9755, Intel Xeon).", "search for a molecule's low forms with the learned potential OrbMol-v2 (16 atoms): 80 s on 8 vCPUs (AMD EPYC).", "r²SCAN+rVV10 relaxation of a molecule in our DFT code, with the learned potential OrbMol-v2 choosing the steps, 2 runs (16 atoms): 28 to 30 s each on 16 vCPUs (AMD EPYC).", "r²SCAN+rVV10 single point of a molecule in our DFT code, with a search for lower electronic states, 2 runs (16 atoms): 45 to 47 s each on 8 vCPUs (AMD EPYC).", "rev-vdW-DF2 single point of a molecule in our DFT code, with a search for lower electronic states (16 atoms): 47 s on 8 vCPUs (AMD EPYC).", "RPBE single point of a molecule in our DFT code, with a search for lower electronic states (16 atoms): 29 s on 8 vCPUs (AMD EPYC).", "HSE06-D3(BJ) single point of a molecule in our DFT code, with a search for lower electronic states (16 atoms): 27 s on 16 vCPUs (AMD EPYC).", "ωB97M-V single point of a molecule in our DFT code, with a search for lower electronic states (16 atoms): 129 s on 16 vCPUs (AMD EPYC)."]}